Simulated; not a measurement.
{"title": "The resistivity that dilute Ti adds to NiSi2", "method": "Plane-wave PAW DFT in our DFT code, at 570 eV with a Fermi–Dirac smearing of 0.1 eV. In a small cell of 81 sites, r²SCAN relaxed each defect from one or more shaken starts with no symmetry, and the lowest end was searched for lower electronic and magnetic states in each functional but LAK, which is run without spin, and only where r²SCAN finds no moment. A moment that gains under 0.01 eV is dropped. That form, and up to two within 0.2 eV of it, were then relaxed with their symmetry held in a large cell of 192 sites at the crystal's own lattice, which chose between them. The resistivity is that of a lone defect in the infinite metal, to all orders in the large cell's self-consistent potential (on 4×4×4 k-points), and is averaged over its equivalent sites and orientations. One at.% is one defect for each 100 of the crystal's atoms. At the Ni site, a separate search in that small cell began with the guest in holes beside the empty site, or in the place of an unlike neighbour that had moved onto it. A few of its lowest new ends were further starts, and were ranked in the large cell too. One is taken if it's lower by about 0.02 eV or more. At the Ni site, a lower form of another sort, with the guest well off that site or a host atom off its own, is given separately, as a pair. Its gain is from the final runs, while the energies of the next lowest ends are the relaxations', so the two can differ. PBEsol, RPBE and LAK take the same structure, scaled to their own volume of the crystal. It's the cold, dilute limit, with no phonons, clusters or Kondo effect, and with no spin–orbit coupling unless that is named.", "our tests": "In our r²SCAN tests on about ten symmetric defects in six good metals, a denser mesh or a smearing of 0.04 eV changed the resistivity by at most 2%, and a cell of half the size by at most 4% (or 5% for one very weak scatterer). On 28 impurities' places, about twice as many fresh starts of the same kinds found nothing lower by more than about 0.01 eV, but other kinds of start often did. The functionals' spread is no bound on the error. Every guest between the sites also had a separate search, which began with it in a host atom's place. That found a lower form for about one in twelve, all in compounds, and their records give that form or tell of it. About half of all the guests between the sites also had a wider search in VASP, which led to a form lower than ours for about 4% of them, so some of the rest probably have one too. Where H, B, C, N, O, F, P, S, Cl or Ar stands for a host atom, it was also searched from farther off that site. That found a lower form or pair at about one site in five, as their records say. Other guests had that search only in a few roomy hosts. About 600 of the searched sites also had a wider search in VASP, which led to a still lower form or pair at about 4% of them, so some of the rest probably have one too.", "lab check": "This method passed its lab check on elemental metals. The main method differed from the measured residual resistivities of 67 solutes and vacancies, in 12 elemental metals, by 30% on average, where our limit for passing is 35%. The 6 vacancies were off by a factor of 1.6 on average (5 too high), and the 12 solutes in cobalt by a factor of 1.6 on average (11 too low). The worst was a magnetic solute, too low by a factor of 4.9 in r²SCAN, but within a quarter in three other functionals. The main method differed from 6 less certain values, among them Ru's only two, by a factor of 2.3 on average. We found no measurement for Rh, Ir or a compound.", "host": {"formula": "NiSi2", "structure": "fluorite", "space group": "Fm-3m (225)", "a, b and c in r²SCAN, Å": [5.386, 5.386, 5.386], "note": "By our own energies silicon separates from this compound before it reaches its exact composition. Even beside silicon, Ni would occupy more than 2% of the Si sites at 400 °C in r²SCAN and RPBE, though not in PBEsol, so the real crystal may never be dilute in its defects."}, "defects": [{"defect": "Ti between the sites", "the added resistivity in the dilute limit, in µΩ·cm per at.%, as a mean over directions": {"r²SCAN": 11.9, "PBEsol": 11.7, "RPBE": 11.8, "LAK": 12.1}, "the methods' range, as % of their mean": 3, "that resistivity from the small cell, in r²SCAN": {"relaxed": 13.0}, "the relaxed defect, in r²SCAN": {"nearest atoms' distances from it, Å (and those of their sites in the perfect crystal)": ["8 Si at 2.46 (2.33)", "6 Ni at 2.79 (2.69)"], "largest move of a host atom, Å": 0.13, "swelling of the crystal at a fixed number of sites, Å³, from the stress": 13.5, "Bader charge, e": 1.08, "host atoms' median Bader charges, e": {"Ni": -0.99, "Si": 0.5}}, "search": {"starts": 1}}, {"defect": "Ti on the Ni site", "the added resistivity in the dilute limit, in µΩ·cm per at.%, as a mean over directions": {"r²SCAN": 27.8, "PBEsol": 30.0, "RPBE": 23.6, "LAK": 23.9}, "the methods' range, as % of their mean": 24, "that resistivity from the small cell, in r²SCAN": {"relaxed": 28.4, "with the host's atoms left on their sites": 42.2}, "the relaxed defect, in r²SCAN": {"nearest atoms' distances from it, Å (and those of their sites in the perfect crystal)": ["8 Si at 2.47 (2.33)"], "largest move of a host atom, Å": 0.14, "swelling of the crystal at a fixed number of sites, Å³, from the stress": 13.5, "Bader charge, e": 1.14, "host atoms' median Bader charges, e": {"Ni": -0.99, "Si": 0.49}}, "search": {"starts": 1}, "doubts": ["Some of these results are doubtful; see the notes after them."], "notes_on_the_results": {"doubts": ["In r²SCAN it's only metastable, since the same atoms are 0.18 eV lower as a pair: Ti in a hole 2.6 Å from a vacancy on the Ni site."]}}, {"defect": "Ti on the Si site", "the added resistivity in the dilute limit, in µΩ·cm per at.%, as a mean over directions": {"r²SCAN": 18.4, "PBEsol": 17.2, "RPBE": 15.3, "LAK": 18.2}, "the methods' range, as % of their mean": 18, "that resistivity from the small cell, in r²SCAN": {"relaxed": 17.2, "with the host's atoms left on their sites": 13.9}, "the relaxed defect, in r²SCAN": {"nearest atoms' distances from it, Å (and those of their sites in the perfect crystal)": ["4 Ni at 2.41 (2.33)", "6 Si at 2.69 (2.69)"], "largest move of a host atom, Å": 0.08, "swelling of the crystal at a fixed number of sites, Å³, from the stress": 4.0, "Bader charge, e": 1.42, "host atoms' median Bader charges, e": {"Ni": -0.99, "Si": 0.49}}, "search": {"starts": 1}}], "lower pairs": [{"defect": "Ti in a hole 2.6 Å from a vacancy on the Ni site", "the added resistivity in the dilute limit, in µΩ·cm per at.%, as a mean over directions": {"r²SCAN": 22.3, "PBEsol": 20.6, "RPBE": 19.5, "LAK": 23.3}, "the methods' range, as % of their mean": 18, "its energy less that of Ti on the Ni site, which has the same atoms, eV": {"r²SCAN": -0.18, "PBEsol": -0.5, "RPBE": -0.29}, "that resistivity from the small cell, in r²SCAN": {"relaxed": 23.3, "with the host's atoms left on their sites": 29.4}, "the relaxed defect, in r²SCAN": {"nearest atoms' distances from it, Å (and those of their sites in the perfect crystal)": ["4 Si at 2.44 (2.30)", "4 Si at 2.48 (2.37)", "4 Ni at 2.79 (2.69)", "1 Ni at 2.80 (2.76)"], "largest move of a host atom, Å": 0.14, "distance from the site's middle, Å": 2.63, "swelling of the crystal at a fixed number of sites, Å³, from the stress": 8.9, "Bader charge, e": 1.09, "host atoms' median Bader charges, e": {"Ni": -0.98, "Si": 0.49}}, "search": {"starts": 2, "of which ended in this form": 1, "next lowest ends, in r²SCAN": [{"eV higher, in the large cell": 0.16, "nearest atoms": {"Si": 8}, "shortest distance, Å": 2.47}]}}], "where it sits": {"about": "Each place's energy over the lowest one's, in eV, with any host atom that it replaces returned to the crystal. Vibrations are left out, and this doesn't say how much dissolves. The energies depend on the host's chemical potentials, and are given at the two outer bounds, where one of its own point defects costs nothing. A compound that forms a second phase first can stop an eV or more short of either. A functional is left out if those defects lack it, or if in it they would form by themselves. A place that is lowest at both bounds is lowest at any composition, and otherwise these don't settle it.", "at the bound that is rich in Ni": {"between the sites": {"r²SCAN": 0.28, "PBEsol": 0.0, "RPBE": 0.09}, "on the Ni site": {"r²SCAN": 1.7, "PBEsol": 1.77, "RPBE": 1.57}, "on the Si site": {"r²SCAN": 0.0, "PBEsol": 0.11, "RPBE": 0.0}, "in a hole 2.6 Å from a vacancy on the Ni site": {"r²SCAN": 1.52, "PBEsol": 1.27, "RPBE": 1.28}}, "at the bound that is rich in Si": {"between the sites": {"r²SCAN": 0.26, "PBEsol": 0.15, "RPBE": 0.12}, "on the Ni site": {"r²SCAN": 0.18, "PBEsol": 0.5, "RPBE": 0.29}, "on the Si site": {"r²SCAN": 0.73, "PBEsol": 0.96, "RPBE": 0.69}, "in a hole 2.6 Å from a vacancy on the Ni site": {"r²SCAN": 0.0, "PBEsol": 0.0, "RPBE": 0.0}}, "halfway between those": {"between the sites": {"r²SCAN": 0.0, "PBEsol": 0.0, "RPBE": 0.0}, "on the Ni site": {"r²SCAN": 0.67, "PBEsol": 1.06, "RPBE": 0.82}, "on the Si site": {"r²SCAN": 0.1, "PBEsol": 0.46, "RPBE": 0.24}, "in a hole 2.6 Å from a vacancy on the Ni site": {"r²SCAN": 0.49, "PBEsol": 0.56, "RPBE": 0.53}}}, "series": ["The resistivity of Ti between the sites in conductors for wiring", "The resistivity of foreign atoms between the sites of NiSi2", "The resistivity of Ti in place of an atom in conductors for wiring", "The resistivity of foreign atoms on the Ni site of NiSi2", "The resistivity of foreign atoms on the Si site of NiSi2", "The resistivity of Ti paired with a vacancy or a displaced atom in conductors for wiring"], "structures, in r²SCAN": {"crystal": {"primitive vectors, Å": [[0.0, 2.6932, 2.6932], [2.6932, 0.0, 2.6932], [2.6932, 2.6932, 0.0]], "atoms, Å": ["Ni 0 0 0", "Si 1.3466 1.3466 1.3466", "Si 4.0397 4.0397 4.0397"], "supercell, in primitive vectors": [[4, 0, 0], [0, 4, 0], [0, 0, 4]]}, "Ti between the sites": {"place in the crystal, Å": [2.693, 2.693, 2.693], "nearest atoms, from there": ["Ti 0 0 0", "Si -1.421 -1.421 -1.421", "Si 1.421 1.421 1.421", "Si 1.421 1.421 -1.421", "Si -1.421 -1.421 1.421", "Si 1.421 -1.421 1.421", "Si -1.421 1.421 -1.421", "Si -1.421 1.421 1.421", "Si 1.421 -1.421 -1.421", "Ni 0 0 -2.791", "Ni 0 -2.791 0", "Ni 2.791 0 0", "Ni -2.791 0 0", "Ni 0 2.791 0", "Ni 0 0 2.791"]}, "Ti on the Ni site": {"place in the crystal, Å": [0.0, 0.0, 0.0], "nearest atoms, from there": ["Ti 0 0 0", "Si 1.427 1.427 1.427", "Si -1.427 -1.427 1.427", "Si -1.427 1.427 -1.427", "Si -1.427 1.427 1.427", "Si 1.427 -1.427 -1.427", "Si 1.427 -1.427 1.427", "Si 1.427 1.427 -1.427", "Si -1.427 -1.427 -1.427", "Ni 2.754 2.754 0", "Ni -2.754 -2.754 0", "Ni 2.754 0 2.754", "Ni 0 -2.754 2.754", "Ni -2.754 0 -2.754", "Ni 0 2.754 -2.754", "Ni 0 2.754 2.754", "Ni -2.754 0 2.754", "Ni -2.754 2.754 0", "Ni 0 -2.754 -2.754", "Ni 2.754 0 -2.754", "Ni 2.754 -2.754 0"]}, "Ti on the Si site": {"place in the crystal, Å": [1.347, 1.347, 1.347], "nearest atoms, from there": ["Ti 0 0 0", "Ni -1.391 -1.391 -1.391", "Ni 1.391 1.391 -1.391", "Ni 1.391 -1.391 1.391", "Ni -1.391 1.391 1.391", "Si 0 0 2.694", "Si 0 2.694 0", "Si -2.694 0 0", "Si 2.694 0 0", "Si 0 -2.694 0", "Si 0 0 -2.694", "Si 2.707 2.707 -0.003", "Si -2.707 -2.707 -0.003", "Si 2.707 -0.003 2.707", "Si 0.003 -2.707 2.707", "Si -2.707 -0.003 -2.707", "Si 0.003 2.707 -2.707", "Si -0.003 2.707 2.707", "Si -2.707 0.003 2.707", "Si -2.707 2.707 0.003", "Si -0.003 -2.707 -2.707", "Si 2.707 0.003 -2.707", "Si 2.707 -2.707 0.003"]}, "Ti in a hole 2.6 Å from a vacancy on the Ni site": {"place of the site that lost its atom, Å": [0.0, 0.0, 0.0], "nearest atoms, from there": ["Si 1.267 1.289 1.289", "Si 1.267 -1.289 -1.289", "Si 1.267 -1.289 1.289", "Si 1.267 1.289 -1.289", "Si -1.243 -1.416 1.416", "Si -1.243 1.416 -1.416", "Si -1.243 1.416 1.416", "Si -1.243 -1.416 -1.416", "Ti -2.63 0 0", "Ni 2.669 2.679 0", "Ni 2.669 0 2.679", "Ni 2.669 0 -2.679", "Ni 2.669 -2.679 0", "Ni 0.036 -2.738 2.738", "Ni 0.036 2.738 -2.738", "Ni 0.036 2.738 2.738", "Ni 0.036 -2.738 -2.738", "Ni -2.696 -2.787 0", "Ni -2.696 0 -2.787", "Ni -2.696 0 2.787", "Ni -2.696 2.787 0", "Si 4.024 -1.344 -1.344", "Si 4.024 1.344 1.344", "Si 4.024 1.344 -1.344", "Si 4.024 -1.344 1.344", "Si -4.091 1.42 -1.42", "Si -4.091 -1.42 1.42", "Si -4.091 -1.42 -1.42", "Si -4.091 1.42 1.42", "Ni -5.431 0 0"]}}, "run_times": ["r²SCAN relaxation of the perfect crystal in our DFT code (3 atoms): 9 s on 8 vCPUs (AMD EPYC).", "r²SCAN relaxations from several starts, without symmetry, in our DFT code, 4 runs (81 to 82 atoms): 330 to 1,218 s each on 16 vCPUs (AMD EPYC, AMD EPYC 9R45, Intel Xeon).", "r²SCAN search for lower electronic states in our DFT code, 4 runs (81 to 82 atoms): 264 to 482 s each on 16 vCPUs (AMD EPYC, Intel Xeon 6975P-C, Intel Xeon Platinum 8488C).", "PBEsol stresses of the perfect crystal, for its volume, in our DFT code (3 atoms): 7 s on 8 vCPUs (AMD EPYC).", "PBEsol search for lower electronic states in our DFT code, 4 runs (81 to 82 atoms): 128 to 341 s each on 16 vCPUs (AMD EPYC, Intel Xeon 6975P-C, Intel Xeon Platinum 8259CL).", "RPBE stresses of the perfect crystal, for its volume, in our DFT code (3 atoms): 7 s on 8 vCPUs (AMD EPYC).", "RPBE search for lower electronic states in our DFT code, 4 runs (81 to 82 atoms): 112 to 299 s each on 16 vCPUs (AMD EPYC, Intel Xeon, Intel Xeon 6975P-C).", "r²SCAN relaxation in our DFT code, 4 runs (192 to 193 atoms): 94 to 132 s each on 16 vCPUs (AMD EPYC, AMD EPYC 9755, Intel Xeon).", "r²SCAN residual resistivity in our DFT code, 11 runs (81 to 193 atoms): 46 to 534 s each on 16 vCPUs (AMD EPYC, Intel Xeon, Intel Xeon 6975P-C, Intel Xeon Platinum 8488C).", "PBEsol residual resistivity in our DFT code, 4 runs (192 to 193 atoms): 153 to 483 s each on 16 vCPUs (AMD EPYC, Intel Xeon, Intel Xeon 6975P-C).", "RPBE residual resistivity in our DFT code, 4 runs (192 to 193 atoms): 141 to 296 s each on 16 vCPUs (AMD EPYC, AMD EPYC 9R45, Intel Xeon 6975P-C).", "LAK stresses of the perfect crystal, for its volume, in our DFT code (3 atoms): 10 s on 8 vCPUs (AMD EPYC).", "LAK residual resistivity in our DFT code, 4 runs (192 to 193 atoms): 207 to 491 s each on 16 vCPUs (AMD EPYC, AMD EPYC 9755, Intel Xeon 6975P-C).", "r²SCAN single point on the perfect supercell in our DFT code, 2 runs (81 to 192 atoms): 11 to 20 s each on 16 vCPUs (AMD EPYC).", "PBEsol single point on the perfect supercell in our DFT code (192 atoms): 15 s on 16 vCPUs (AMD EPYC).", "RPBE single point on the perfect supercell in our DFT code (192 atoms): 16 s on 16 vCPUs (AMD EPYC).", "r²SCAN stresses of the perfect crystal, for its volume, in our DFT code (3 atoms): 10 s on 8 vCPUs (AMD EPYC)."]}